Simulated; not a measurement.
{"formula": "Ru2CrGa", "space_group": "P4/mmm", "property": "electric field gradients and quadrupole couplings", "method": {"name": "r²SCAN", "program": "dft", "known_error": "In our tests on 74 crystals, none a known magnet or with a U, 83 quadrupole couplings lay typically 10% from the measured ones, but small ones can be far off, and in four salts with nearly degenerate d orbitals Fe's Mössbauer splittings were mostly 1.6 to 3 times too large."}, "notes": ["The gradients are for atoms at rest. Vzz is the tensor's principal value of largest size. A coupling is the size of eQVzz/h, for the isotope's tabulated quadrupole moment Q (Stone, IAEA, INDC(NDS)-0833, 2021).", "The remaining notes are on the crystal's structure and ground state.", "r²SCAN puts the magnetic metals Cr, Fe and Co too low in energy beside many of their compounds, so one that has been made can seem unstable, most of all where that element is among its competing phases.", "r²SCAN can give a metal moments that are too large, or that the real one lacks, and can choose the wrong order."], "caution": "Some of these results are doubtful; see the notes after them.", "values": {"sites": {"Ru": {"Vzz_1e21_V_per_m2": -2.15, "asymmetry": 0.13, "isotope": "101Ru", "quadrupole_coupling_size_MHz": 23.9, "highest_NQR_line_MHz": 7.14}, "Cr": {"Vzz_1e21_V_per_m2": -2.14, "asymmetry": 0.36, "isotope": "53Cr", "quadrupole_coupling_size_MHz": 7.76, "highest_NQR_line_MHz": 3.96}, "Ga": {"Vzz_1e21_V_per_m2": -2.2, "asymmetry": 0.07, "Vzz_axis": "along c", "isotope": "69Ga", "quadrupole_coupling_size_MHz": 9.08, "highest_NQR_line_MHz": 4.54}}}, "structure": {"cell": {"a": 2.965, "c": 6.018}, "sites": [["Ru", "2g", 0, 0, 0.2458], ["Cr", "1c", 0.5, 0.5, 0], ["Ga", "1d", 0.5, 0.5, 0.5]], "relaxed_in": "r²SCAN", "starting_structure": "a calculated one from the Open Quantum Materials Database"}, "ground_state": {"method": "r²SCAN", "program": "dft", "energy_above_hull_meV_per_atom": 16, "magnetic_order": "antiferromagnetic", "kind_of_order_is_decided_in_this_method": false}, "notes_on_the_results": {"notes": ["By Löwdin's projections, Ga's p orbital along the axis of Vzz holds 0.84 electrons, and the two across it 0.74 each on average. These counts move charge from anions to cations, so they compare only between sites with like neighbours, and to about 0.03 electron. In our tests an imbalance of under 0.2 electron followed the gradient poorly.", "At Ru and Cr, a coarser mesh of k-points may change the gradient by up to a quarter, or by 0.04 × 10²¹ V/m² where it is small.", "The gradients are those of the magnetic state, whose order, uneven filling of the orbitals or slight distortion can give a site a gradient or an asymmetry that the structure's symmetry forbids. Where it makes a site's atoms differ, the largest is given. Vzz runs from −2.15 to −1.89 at Ru. An NQR line leaves out the hyperfine field of that order, which would split it.", "The remaining notes are on the crystal's structure and ground state.", "The crystal lies 16 meV per atom above another structure of this formula, one from the Materials Project in space group Fm-3m.", "The magnetic order is undecided, since the lowest states are too close to rank with confidence.", "In its magnetic order, a distortion shifts atoms by up to 0.02 Å, which is averaged out in the structure that is given."]}, "run_times": {"this_property": ["r²SCAN single point with electric field gradients, 2 runs (16 atoms, spin-polarised): 26 s (396 k-points) and 63 s (896 k-points) on 16 vCPUs (AMD EPYC).", "r²SCAN single point (16 atoms, 1,024 k-points, spin-polarised): 72 s on 16 vCPUs (AMD EPYC).", "Together these used 43 vCPU-minutes."]}}